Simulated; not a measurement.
{"series": "MoF5* → MoF4* + F* on Mo(110)", "what_changes": "the layer that covers the face", "about": "These values are gathered from the members' own records, and the series may have further members that aren't given here. A pair of members is compared in the methods that have both. The methods disagree on it if two put it in opposite orders, each by more than any stated margin, and it's otherwise too close to tell if one is within that margin. Signs are counted likewise. A percentage is null where the mean size is within the margin. Agreement between methods doesn't show that they're right.", "quantities": [{"quantity": "the top above the free molecule, in eV", "methods_and_checks": ["Plane-wave PAW DFT. rev-vdW-DF2 made the structures and vibrations, from starts that learned potentials proposed, and r²SCAN+rVV10, optB88-vdW and RPBE are single points on those structures. optB88-vdW is close kin to rev-vdW-DF2, so their agreement shows little. RPBE has no dispersion, so it binds large fragments too weakly, to the slab and to each other. A star marks what is adsorbed. Energies are electronic, with no zero-point energy unless they say so. PET-MAD ran with D3 dispersion. A covered cell keeps its whole layer, and no barrier to getting through that is counted. Against 15 barriers of small molecules on Ru, Rh, Ir and NiAl, derived from measurements (three are those of functionals that match molecular beams, one of them RPBE), the mean absolute error was 0.41 eV (46% of the mean size) in rev-vdW-DF2, 0.50 (55%) in r²SCAN+rVV10, 0.35 (39%) in optB88-vdW and 0.16 (18%) in RPBE. On average rev-vdW-DF2 put the 7 from the gas 0.56 eV (77%) too low, the 5 splittings on the surface 0.29 eV (31%) too low and the 3 recombinations 0.28 eV (22%) too high. In rev-vdW-DF2, 29 differences between them of over 0.2 eV (0.87 on average) were 58% off, and 86% had the right sign. So rev-vdW-DF2 missed our pass mark (0.2 eV and 25%, with differences under 50% off and 85% right in sign). RPBE met it. Trends between faces are barely tested. No measured case had a halogen, a precursor or a large ligand, or was on Mo or a silicide. That check is of clean faces. Among spectators only two values were checked, water's binding among O on Ru and CO's barrier to burning among O on Rh (with 0.44 of a layer, against the measured 0.5), and the mean absolute error was 0.18 eV (20% of the mean size) in rev-vdW-DF2, 0.33 (37%) in r²SCAN+rVV10, 0.18 (21%) in optB88-vdW and 0.27 (30%) in RPBE. These are too few for a pass."], "members": [{"member": "none", "rev-vdW-DF2": -3.91, "r²SCAN+rVV10": -4.44, "optB88-vdW": -3.99, "RPBE": -2.49}, {"member": "C2H5*, 4 in the cell, or 3.6 a nm²", "note": "Its own record lists doubts.", "rev-vdW-DF2": -3.9, "r²SCAN+rVV10": -4.56, "optB88-vdW": -4.09, "RPBE": -1.89}, {"member": "CH3*, 8 in the cell, or 7.1 a nm²", "note": "Its own record lists doubts.", "rev-vdW-DF2": -2.06, "r²SCAN+rVV10": -2.63, "optB88-vdW": -2.23, "RPBE": 0.22}, {"member": "CO*, 12 in the cell, or 10.7 a nm²", "note": "Its own record lists doubts.", "rev-vdW-DF2": -1.09, "r²SCAN+rVV10": -1.4, "optB88-vdW": -1.15, "RPBE": 0.92}, {"member": "F*, 12 in the cell, or 10.7 a nm²", "note": "Its own record lists doubts. ", "rev-vdW-DF2": -2.41, "r²SCAN+rVV10": -2.88, "optB88-vdW": -2.42, "RPBE": -0.51}, {"member": "H*, 12 in the cell, or 10.7 a nm²", "note": "Its own record lists doubts.", "rev-vdW-DF2": -2.99, "r²SCAN+rVV10": -3.48, "optB88-vdW": -3.03, "RPBE": -1.39}, {"member": "NH*, 12 in the cell, or 10.7 a nm²", "note": "Its own record lists doubts. ", "rev-vdW-DF2": -1.96, "r²SCAN+rVV10": -2.46, "optB88-vdW": -2.08, "RPBE": -0.3}, {"member": "O*, 12 in the cell, or 10.7 a nm²", "note": "Its own record lists doubts. ", "r²SCAN+rVV10": -1.17, "optB88-vdW": -0.93, "RPBE": 0.94}, {"member": "Si*, 12 in the cell, or 10.7 a nm²", "note": "Its own record lists doubts.", "rev-vdW-DF2": -2.41, "r²SCAN+rVV10": -3.11, "optB88-vdW": -2.51, "RPBE": -1.69}, {"member": "Al*, 16 in the cell, or 14.3 a nm²", "note": "Its own record lists doubts.", "rev-vdW-DF2": -3.6, "r²SCAN+rVV10": -4.2, "optB88-vdW": -3.83, "RPBE": -2.13}, {"member": "Zn*, 16 in the cell, or 14.3 a nm²", "note": "Its own record lists doubts.", "rev-vdW-DF2": -0.93, "r²SCAN+rVV10": -1.51, "optB88-vdW": -1.13, "RPBE": 0.06}, {"member": "B*, 26 in the cell, or 23.2 a nm²", "note": "Its own record lists doubts.", "RPBE": -0.91}]}]}